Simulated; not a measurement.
{"formula": "Cu2CdGeTe2Se2", "space_group": "C2", "property": "point defect", "of": {"defect": "V on Cu's site"}, "method": {"name": "DD-RSH-CAM supercell at one k-point, with the atoms held where r²SCAN+rVV10 left them after a search in PBEsol, and corrected for its size", "program": "VASP 6.6.1, with our DFT code for the band gap and the permittivities, and pydefect 0.10.1 for the correction", "known_error": "Only four levels of V to Ni in semiconductors were checked, which were 0.5 eV from measured ones on average and up to 1.2."}, "notes": ["Those differ slightly, which adds to the error of any difference between the runs, and can by itself fail a check.", "Where V has a partly filled d or f shell, its levels are less sure, since its structures and spins come from semilocal functionals, and a hybrid too can misplace such a shell.", "Only the nearest neighbours are listed, so longer bonds may be left out.", "The remaining notes are on the crystal's structure and ground state.", "The ground state's two gaps alone don't show whether spin–orbit coupling has inverted the bands.", "r²SCAN+rVV10 puts Cu's and Ag's filled d levels too high, so such a compound's gap is typically 0.6 to 1.1 eV too narrow, and can close."], "caution": "Some of these results are doubtful; see the notes after them.", "structure": {"cell": {"a": 12.835, "b": 5.953, "c": 5.943, "beta": 116.65}, "sites": [["Cu", "4c", 0.2498, 0, 0.2764], ["Cd", "2a", 0, 0.4912, 0], ["Ge", "2b", 0, 0.0285, 0.5], ["Te", "4c", 0.1401, 0.7749, 0.8708], ["Se", "4c", 0.1336, 0.2421, 0.3976]], "relaxed_in": "r²SCAN+rVV10", "starting_structure": "a calculated one from the Open Quantum Materials Database"}, "values": {"host_band_gap_eV": 1.06, "stable_charges": [1, 0], "further_charges_may_be_stable": true, "transition_levels": [{"charges": "+1/0", "above_valence_band_eV": null, "below_conduction_band_eV": null}]}, "ground_state": {"method": "r²SCAN+rVV10", "program": "our DFT code", "energy_above_hull_meV_per_atom": 21, "magnetic_order": "none"}, "notes_on_the_results": {"notes": ["Charges from +4 to −4 were calculated, in a supercell of 48 atoms whose images lie 11.0 Å apart. There, at one mean-value k-point, away from Γ, VASP relaxed 50 defect structures with PBEsol, and then, with r²SCAN+rVV10, the best at each charge that the defect held. A relaxation stops, often at its first step in the second functional, once it is predicted to gain under 4 meV more in the first or 8 meV in the second, and that gain is counted. One that runs out of steps may have up to 50 meV left. The size correction (after Kumagai and Oba) uses a static permittivity of 12.5 to 13.6 by axis, from our DFT code's perturbation theory with r²SCAN. That functional gives this crystal a direct gap of only 0.20 eV, so the permittivity is a rough one, from a coarse k-mesh that avoids the points of high symmetry.", "VASP then ran DD-RSH-CAM on six of the defect's structures and on the perfect cell, with the atoms held. Those are the states that were stable in r²SCAN or might become so, with any other spin that lay lowest in PBEsol but that neither of the two could hold, and the hybrid hasn't tested any other charge. The valence-band top is the perfect cell's highest level, moved by r²SCAN's step from its k-point to the true top, and the gap of 1.1 eV is DD-RSH-CAM's by our DFT code. These values leave out spin–orbit coupling, which narrows the ground state's gap by 0.07 eV. DD-RSH-CAM's share of exact exchange falls from 100% at short range to 7% at long range, which is the inverse of the crystal's electronic permittivity, and is half way between at 0.4 Å. In our tests DD-RSH-CAM gives Cu₂O its measured gap, but makes those of CuCl, CuBr and CuI 0.5 to 0.8 eV too wide.", "As the Fermi level rises through the gap, the defect's charge goes from +1 to 0. (+1/0) isn't settled: at a charge of 0, a further electron may well be held like the one before it, but this method can't show by how much. It isn't known whether the defect can turn negative.", "Counting from the valence-band top, the study from r²SCAN+rVV10's energies, in HSE06's gap of 0.8 eV, has (+2/+1) at 0.21 eV; (+1/0) not settled. That puts (+2/+1) 0.58 eV below HSE06's conduction-band bottom.", "At a charge of +1, with three unpaired electrons and 94% of the atoms' spin on one V, it has 2 Se at 2.49 Å and 2 Te at 2.74 Å, where Cu had 2 Se at 2.40 Å and 2 Te at 2.56 Å, and lies 0.3 Å off the site.", "In DD-RSH-CAM some of the charge is in a band at a charge of +4, so that state is left out.", "These further numbers aren't settled. By DD-RSH-CAM's own states, at +4, +2, +1, 0 and −1, (+1/0) lies 0.48 eV inside the conduction band. The energy of so spread an electron depends on the cell. At its one k-point, the perfect crystal's lowest empty level lies 0.66 eV above the conduction-band bottom, and the electron gains up to 0.13 eV by exchange with itself."]}, "run_times": {"this_property": ["Our DFT code, r²SCAN DFPT permittivity and Born charges with their ground state (8 atoms, 200 k-points, 9×9×9 k-mesh for the density and further k-points of its own for the field's response): 2.4 min on 16 vCPUs (AMD EPYC).", "Our DFT code, RPA@r²SCAN dielectric matrix at one q-point with its ground state (8 atoms, 4 k-points, 847 empty bands, 150 eV screening cutoff): 24 s on 16 vCPUs (AMD EPYC).", "Our DFT code, DD-RSH-CAM single point (8 atoms, 75 k-points): 2.6 min on 16 vCPUs (AMD EPYC).", "Our DFT code, DD-RSH-CAM's screened stand-in single point with band energies (8 atoms, 75 k-points, bands at 1 k-point): 2.3 min on 16 vCPUs (AMD EPYC).", "Our DFT code, r²SCAN single point, 2 runs (8 atoms): 12 s (48 k-points) and 20 s (200 k-points) on 4 vCPUs (AMD EPYC).", "Our DFT code, r²SCAN single point with band energies (8 atoms, 135 k-points, bands at 179 k-points): 12 s on 16 vCPUs (Intel Xeon).", "Our DFT code, r²SCAN single point with band energies (8 atoms, 135 k-points, bands at 5 k-points): 14 s on 4 vCPUs (AMD EPYC).", "Our DFT code, HSE06 single point with band energies, 2 runs (8 atoms, 75 k-points): 2.1 min (bands at 1 k-point) and 2.5 min (bands at 5 k-points) on 16 vCPUs (AMD EPYC).", "Our DFT code, HSE06 single point (8 atoms, 75 k-points): 99 s on 16 vCPUs (AMD EPYC).", "Our DFT code, r²SCAN single point with band energies (8 atoms, 5×5×5 k-mesh, bands at 4 k-points): 20 s on 4 vCPUs (AMD EPYC).", "Our DFT code, r²SCAN DFPT permittivity and Born charges with their ground state (8 atoms, 42 k-points): 3.2 min on 16 vCPUs (AMD EPYC).", "Our DFT code, r²SCAN DFPT Γ-point phonons with their ground state (8 atoms, 42 k-points): 15 min on 16 vCPUs (AMD EPYC).", "pydefect, finite-size charge corrections, 61 runs: 2 to 3 s each on 4 vCPUs (AMD EPYC), summing to 2.8 min.", "Its runs, timed or not, include those on the perfect crystal, and the semilocal search for the defect's structures."]}}